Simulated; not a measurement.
{"formula": "FePSe", "space_group": "P2_1/c", "property": "band gap", "method": {"name": "HSE06, without phonons or spin–orbit coupling, but for the values that name the coupling", "program": "dft", "known_error": "In our tests on eight compounds of Cr, Fe, Co or Ni without moments, HSE06's gap was always wider than the measured one, by 0.5 to 2.3 eV, about as much as it lay above plain r²SCAN's."}, "notes": ["If this gap lies between the filled and the empty d levels of Fe, HSE06 may overstate it, since in pyrite it sets such levels over 1 eV farther apart than GW does (Zhang and Jiang, 2021, Front. Chem. 9, 747972).", "HSE06's band edges were sought on its k-mesh, at points where the ground state's bands lie at or near their edges, and where its own levels pointed to a narrower gap. So a place that symmetry doesn't fix is usually taken from those bands, and is only rough.", "Coordinates of k are in the reciprocal axes of the conventional cell.", "The remaining notes are on the crystal's structure and ground state.", "A crystal with this formula and space group has been made, but this one began from another, predicted structure, and needn't have the same arrangement of atoms."], "structure": {"cell": {"a": 5.763, "b": 5.688, "c": 5.766, "beta": 112.62}, "sites": [["Fe", "4e", 0.2159, 0.0103, 0.2088], ["P", "4e", 0.1481, 0.1393, 0.8312], ["Se", "4e", 0.3437, 0.6224, 0.1395]], "relaxed_in": "r²SCAN", "starting_structure": "a calculated one from the Open Quantum Materials Database"}, "values": {"band_gap_eV": 2.08, "gap_type": "indirect", "valence_top_at": "zone-boundary point k = (0.5, 0, 0)", "conduction_bottom_at": "near k = (0.04, 0.43, 0.32)", "least_direct_gap_eV": 2.16, "least_direct_gap_at": "zone-boundary point k = (0.5, 0, 0)", "band_gap_with_spin_orbit_eV": 2.08}, "ground_state": {"method": "r²SCAN", "program": "dft", "energy_above_hull_meV_per_atom": 3, "band_gap_eV": 1.2, "magnetic_order": "none"}, "notes_on_the_results": {"notes": ["Spin–orbit coupling doesn't change the gap in r²SCAN on this structure, and so is taken not to change HSE06's."]}, "run_times": {"this_property": ["HSE06 single point with band energies (12 atoms, 96 k-points, bands at 9 k-points): 48 s on 16 vCPUs (AMD EPYC).", "r²SCAN+SOC single point with band energies (12 atoms, 48 k-points, with a search for the band edges over many further k-points): 14 s on 16 vCPUs (AMD EPYC).", "Together these used 17 vCPU-minutes.", "Of these, the runs added for a study of the band edges with spin–orbit coupling (methods run: r²SCAN+SOC) used 3.7 vCPU-minutes.", "A calculation may also rest on runs that weren't added for it."]}}